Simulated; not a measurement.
{"material": "rutile TiO₂, as a (101) film clamped to the lattice of RuO₂", "wanted": "its permittivity, soft modes and gap, as a capacitor's dielectric", "series": ["rutile TiO₂, as a (hkl) film clamped to the lattice of RuO₂: the film's plane changes", "rutile TiO₂, as a (101) film strained towards the lattice of RuO₂: the share of the misfit changes", "rutile TiO₂, as a (101) film clamped to the lattice of an electrode: the electrode changes"], "method": "Plane-wave PAW DFT in VASP 6.6.1 (a patched build, r10), at 0 K and without spin, in a neutral periodic cell, Ti₈O₁₆. It has a cutoff of 600 eV, mostly the GW potentials, a correction for Pulay stress, and 16 k-points, moved a quarter of a step off Γ. The learned potential PET-MAD searched for distortions from 33 shaken starts, and PBEsol relaxed its lowest minimum. Each functional relaxed the atoms and the lattice itself, and went on downhill wherever a vibration at Γ was unstable, alone or with a strain, whose stiffness was taken from the learned potential. So only distortions with this cell's period were tried. The film is a bulk cell with no surfaces, which can stretch and shear out of its plane. Its strain is counted from the stress-free cell's lattice in the same functional, made tetragonal at its own volume, and is positive in tension. The electrode gives only its lattice, which is relaxed in that functional without spin. The misfit is between the two crystals' lattices, each averaged to its ideal phase's symmetry. Force constants are by central differences: along all 69 directions in PBEsol, and along the soft and polar ones (15 in r²SCAN+rVV10 and 15 in the LDA) in the others, with PBEsol's between the rest. Optical permittivities and Born charges are by perturbation theory, which VASP doesn't have for meta-GGAs. So each permittivity that is labelled r²SCAN+rVV10 has that functional's structure and forces, but PBEsol's optical part and Born charges on that structure. For fields of 1 MV/cm, the atoms are relaxed at fixed strain under the field's forces on their zero-field Born charges, with the symmetry that the field leaves. Gaps are on a finer mesh through Γ. A hybrid's is for the r²SCAN+rVV10 structure, as PBEsol's gap there plus the hybrid's change from it on a coarse mesh. The dielectric-dependent hybrid is PBE0 with its share of exact exchange set to 1 over PBEsol's mean optical permittivity there.", "definitions": "Permittivities are relative and at fixed strain, for one domain with classical ions at 0 K, and have no part from moving walls, hopping defects or carriers. a, b and c are the conventional axes of the ideal rutile structure, as this cell deforms them. Where it shears them, values along a, b and c are along the three perpendicular directions that lie nearest to them. A mean is a third of the trace. A numerical range is for every force constant being 0.1 eV/Å² stiffer or softer, and a permittivity is given as over a value where a direction that carries a dipole is too flat to resolve. The permittivity between two fields is the change in electric displacement over the change in field, each applied to the relaxed cell. An axis's soft mode is the lowest transverse vibration that gives at least a tenth of the ions' permittivity along it, or else the one that gives most. Where several give about a tenth, a slight change in the forces can change which that is. Even with no strain, a film's plane can split equal vibrations, and so their share. A negative frequency is an imaginary one. A polar distortion is one that allows a polarisation which the ions on their ideal sites wouldn't, and may be only a dopant's off-centring. Shifts are from the nearest ideal sites, less the anions' mean shift. Their polarisation has no part from the electrons, and includes that of the atoms that move around a dopant or vacancy, which isn't ferroelectricity. Space groups hold within 0.012 Å, and coordinations are Hoppe's effective ones. A cell's framework is the bonds of the cations on Ti's sites, up to 1.3 times each one's mean length. The cell counts as its phase while it keeps most of the ideal framework's bonds, gains few others, and keeps roughly its shape, so it may be tilted, distorted, or rebuilt around a dopant.", "known_errors": ["Against measurements, where the first method is judged by marks that were set beforehand. In these checks alone, a cell with any polar distortion counts as having a 1/ε of 0, since none of the measured crystals is ferroelectric.", "1/ε of rutile, anatase, SnO₂ and GeO₂ at room temperature, in r²SCAN+rVV10, PBEsol and the LDA: 7 values are off by a mean 27%, 31% and 21%, or with signs −23%, −31% and −19% (mark 20%). That misses.", "1/ε of rutile, titanates and BaZrO₃ under 50 K, in r²SCAN+rVV10, PBEsol and the LDA: 6 values are off by a mean 32%, 49% and 31%, or with signs −27%, −49% and −2.7% (mark 20%). That misses.", "1/ε between undoped oxides or their axes, in r²SCAN+rVV10, PBEsol and the LDA: 20 changes are off by 23%, 24% and 26% of their mean size (mark 50%); the sign is right in 20, 20 and 20 of 20 (mark 80%). That passes. Scored again afterwards, with each polar cell's own permittivity: 20 changes are off by 24%, 26% and 26% of their mean size; the sign is right in 20, 19 and 20 of 20.", "Anatase's soft mode under strain, with no measurement on strained rutile, in r²SCAN+rVV10, PBEsol and the LDA: 3 changes are off by 113%, 121% and 62% of their mean size (mark 50%); the sign is right in 3, 3 and 3 of 3 (mark 100%). That misses.", "SrTiO₃'s permittivity between ±1 MV/cm at room temperature, from a fit that is probably extrapolated, and which of two directions in rutile a field lowers more, in r²SCAN+rVV10, PBEsol and the LDA: 1 value is off by 39%, 54% and 17%, or with signs 39%, 54% and 17% (mark 30%); the sign is right in 1, 1 and 1 of 1 (mark 100%). That misses.", "Undoped oxides' soft modes at room temperature, in r²SCAN+rVV10, PBEsol and the LDA: 11 values are off by a mean 17%, 27% and 15%, or with signs −14%, −27% and −9% (mark 15%). That misses.", "Lattice constants from rutile to RuO₂, IrO₂ and SnO₂, in r²SCAN+rVV10, PBEsol and the LDA: 6 changes are off by 10%, 17% and 16% of their mean size (mark 20%); the sign is right in 6, 6 and 6 of 6 (mark 100%). That passes.", "Undoped oxides' lattice constants at room temperature, in r²SCAN+rVV10, PBEsol and the LDA: 12 values are off by a mean 0.2%, 0.3% and 1.2%, or with signs −0.2%, −0.3% and −1.2% (mark 0.5%). That passes.", "Undoped oxides' optical permittivity, which for the first method is PBEsol's on its structure, in r²SCAN+rVV10, PBEsol and the LDA: 7 values are off by a mean 15%, 16% and 15%, or with signs 15%, 16% and 15% (mark 10%). That misses.", "Undoped oxides' gaps, mostly optical ones, in HSE06, the dielectric-dependent hybrid, r²SCAN+rVV10, PBEsol and the LDA: 18 values are off by a mean 8%, 6%, 29%, 42% and 40%, or with signs −2.6%, 3.0%, −29%, −42% and −40% (mark 10%); 11 changes are off by 38%, 20%, 38%, 48% and 43% of their mean size (mark 50%); the sign is right in 10, 11, 10, 9 and 10 of 11 (mark 80%). That passes.", "Undoped rutile TiO₂ is much too soft here. Its permittivity in r²SCAN+rVV10 is about 270 along a and 440 along c, against a measured 90 and 167 at room temperature, and 115 and 251 at 4 K (Samara and Peercy). So it probably turns polar too readily with strain or dopants. In PBEsol even the stress-free crystal distorts, by its vibration at (½, ½, ¼), which the real one doesn't.", "A ferroelectric cell's permittivity is that of one frozen domain. So a dopant or strain that makes it more polar can lower it here, and yet raise it at room temperature, by bringing the Curie point nearer. No such permittivity has a check against measurements.", "A finer k-mesh moved a soft mode's force constant by up to 0.1 eV/Å² in rutile, anatase and SrTiO₃, which is about 3% of a permittivity of 100, and 30% of one of 1,000. Equivalent axes can differ by as much. Four cases were repeated whole on finer meshes, which moved their gaps by under 1%.", "In the first 63 repeats in Quantum ESPRESSO, with other potentials, PBEsol's 1/ε differed by a median 3%. Soft crystals differed more: KTaO₃'s permittivity was about 330 here and 2,500 there, and BaO's 109 and 75.", "The learned potential slightly favours polar forms. Of the first 135 cells that were searched again from another seed, two ended lower, by 1 and 4 meV per formula unit. "], "static_permittivity_normal_to_the_film": {"r²SCAN+rVV10": 318, "PBEsol": 630, "LDA": 253}, "static_permittivity_along_a_b_c": {"r²SCAN+rVV10": [233, 154, 286], "PBEsol": [370, 191, 530], "LDA": [192, 125, 232]}, "mean_static_permittivity": {"r²SCAN+rVV10": 224, "PBEsol": 364, "LDA": 183}, "principal_static_permittivities": {"r²SCAN+rVV10": [154, 202, 318], "PBEsol": [191, 272, 630], "LDA": [125, 171, 253]}, "optical_permittivity_along_a_b_c": {"PBEsol on the r²SCAN+rVV10 structure": [7.61, 7.37, 8.78], "PBEsol": [7.58, 7.33, 8.78], "LDA": [7.65, 7.4, 8.8]}, "normal to the film": {"static_permittivity's_numerical_range": {"r²SCAN+rVV10": [298, 340], "PBEsol": [560, 730], "LDA": [241, 267]}, "permittivity_between_fields_of_±1_MV_per_cm": {"r²SCAN+rVV10": 249, "PBEsol": 323, "LDA": 218}, "polarisation_gained_in_each_field_uC_per_cm2": {"r²SCAN+rVV10": [21.92, 21.92], "PBEsol": [28.47, 28.47], "LDA": [19.24, 19.24]}, "energy_stored_in_each_field_J_per_cm3": {"r²SCAN+rVV10": [9.76, 9.76], "PBEsol": [10.81, 10.81], "LDA": [8.93, 8.93]}}, "soft_mode_along_a_b_c_per_cm": {"r²SCAN+rVV10": [115, 147, 115], "PBEsol": [83, 132, 83], "LDA": [128, 161, 128]}, "its_share_of_the_ions'_permittivity": {"r²SCAN+rVV10": [0.76, 0.94, 0.42], "PBEsol": [0.68, 0.9, 0.67], "LDA": [0.82, 0.92, 0.3]}, "the_cell's_lowest_and_highest_optical_vibration_per_cm": {"PBEsol": [40, 816]}, "gap_eV": {"r²SCAN+rVV10": 2.25, "PBEsol": 1.87, "LDA": 1.86, "HSE06": 3.43, "dielectric-dependent hybrid": 3.02}, "dielectric-dependent_hybrid's_share_of_exact_exchange": 0.126, "space_group": {"r²SCAN+rVV10": "P2_1/c", "PBEsol": "P2_1/c", "LDA": "P2_1/c"}, "a_b_c_A": {"r²SCAN+rVV10": [4.609, 4.466, 2.961], "PBEsol": [4.614, 4.466, 2.951], "LDA": [4.58, 4.43, 2.93]}, "angles_deg": {"r²SCAN+rVV10": [90.0, 89.1, 90.0], "PBEsol": [90.0, 89.0, 90.0], "LDA": [90.0, 89.0, 90.0]}, "volume_per_formula_unit_A3": {"r²SCAN+rVV10": 30.48, "PBEsol": 30.41, "LDA": 29.72}, "mean_polar_shift_of_Ti_along_a_b_c_A": {"r²SCAN+rVV10": [0.0, 0.0, 0.0], "PBEsol": [0.0, 0.0, 0.0], "LDA": [0.0, 0.0, 0.0]}, "as_a_film": {"normal_along_a_b_c": [0.54, 0.0, 0.84], "electrode's_a_c_A": {"r²SCAN+rVV10": [4.466, 3.106], "PBEsol": [4.466, 3.094], "LDA": [4.43, 3.077]}, "strain_of_a_c_that_sets_the_plane_percent": {"r²SCAN+rVV10": [-2.57, 5.26], "PBEsol": [-2.77, 5.25], "LDA": [-2.67, 5.42]}, "mean_stress_in_the_plane_GPa": {"r²SCAN+rVV10": -5.1, "PBEsol": -5.4, "LDA": -5.3}, "energy_over_the_stress-free_cell_meV_per_formula_unit": {"r²SCAN+rVV10": 14.9, "PBEsol": 17.3, "LDA": 15.2}}, "what_explains_them_in_r²SCAN+rVV10": {"by_element": {"Ti": {"mean_bond_A": 1.946, "shortest_bond_A": 1.938, "coordination": 6.0, "largest_shift_A": 0.0, "mean_PBEsol_born_charge_along_a_b_c_e": [6.53, 6.22, 7.59]}, "O": {"largest_shift_A": 0.06, "mean_PBEsol_born_charge_along_a_b_c_e": [-3.26, -3.11, -3.79]}}, "framework's_bonds": {"ideal": 48, "lost": 0, "new": 0}, "valence_edge": {"over_the_mean_potential_at_the_oxygen_cores_eV": 122.77, "elements'_shares": {"O": 0.97}}, "conduction_edge": {"over_the_mean_potential_at_the_oxygen_cores_eV": 125.02, "elements'_shares": {"Ti": 0.96}}}, "changes": {"from": "rutile TiO₂, as a (101) film at 0% biaxial strain", "1000 over the static permittivity normal to the film": {"r²SCAN+rVV10": 0.5, "PBEsol": 0.2, "LDA": 0.5, "methods_agree_on_the_sign": "too close to tell"}, "1000 over the mean static permittivity": {"r²SCAN+rVV10": 1.4, "PBEsol": 0.6, "LDA": 1.4, "methods_agree_on_the_sign": "yes"}, "the permittivity between fields of ±1 MV/cm normal to the film": {"r²SCAN+rVV10": -24.0, "PBEsol": -43.0, "LDA": -20.0, "methods_agree_on_the_sign": "yes"}, "the gap, in eV": {"r²SCAN+rVV10": 0.04, "PBEsol": 0.0, "LDA": 0.02, "HSE06": 0.03, "dielectric-dependent hybrid": 0.02, "methods_agree_on_the_sign": "too close to tell"}}, "r²SCAN+rVV10_structure": {"cell_A": [[4.607, 4.466, -0.148], [4.607, -4.466, -0.148], [-4.889, 0.0, -5.768]], "fractional_positions": {"Ti": "0.3750 0.8750 0.7500; 0.1250 0.6250 0.2500; 0.8750 0.3750 0.7500; 0.2500 0.2500 0.5000; 0.6250 0.1250 0.2500; 0.0000 0.0000 0.0000; 0.7500 0.7500 0.5000; 0.5000 0.5000 0.0000", "O": "0.3834 0.1783 0.7490; 0.3666 0.5717 0.7510; 0.0533 0.7584 0.4990; 0.4467 0.7416 0.5010; 0.1166 0.3217 0.2510; 0.1334 0.9283 0.2490; 0.1967 0.4916 0.0010; 0.8666 0.0717 0.7510; 0.8834 0.6783 0.7490; 0.5533 0.2584 0.4990; 0.9467 0.2416 0.5010; 0.6334 0.4283 0.2490; 0.3033 0.0084 0.9990; 0.6967 0.9916 0.0010; 0.6166 0.8217 0.2510; 0.8033 0.5084 0.9990"}}, "notes_on_the_results": {"doubts": ["The functionals differ more than twofold on the static permittivity normal to the film."]}, "run_times": ["a search with the learned potential PET-MAD, 3 runs (12 to 24 atoms): 31 to 63 s each on 16 vCPUs (AMD EPYC, Intel Xeon).", "PBEsol relaxation in VASP, 7 runs (12 to 24 atoms): 164 to 577 s each on 16 vCPUs (AMD EPYC, Intel Xeon).", "PBEsol forces on displaced atoms in VASP, 10 runs (24 atoms): 458 to 931 s each on 16 vCPUs (AMD EPYC, Intel Xeon).", "r²SCAN+rVV10 relaxation in VASP, 3 runs (12 to 24 atoms): 853 to 1,492 s each on 16 vCPUs (AMD EPYC).", "PBEsol permittivity and Born charges by perturbation theory in VASP, 3 runs (24 atoms): 854 to 1,226 s each on 16 vCPUs (AMD EPYC, Intel Xeon).", "r²SCAN+rVV10 forces on displaced atoms in VASP, 6 runs (24 atoms): 574 to 1,399 s each on 16 vCPUs (AMD EPYC, Intel Xeon).", "r²SCAN+rVV10 relaxation under constant forces in VASP, 2 runs (24 atoms): 1,103 to 1,655 s each on 16 vCPUs (AMD EPYC).", "r²SCAN+rVV10 levels on a fine mesh in VASP (24 atoms): 552 s on 16 vCPUs (AMD EPYC).", "PBEsol relaxation under constant forces in VASP (24 atoms): 487 s on 16 vCPUs (AMD EPYC).", "PBEsol levels on a fine mesh in VASP, 3 runs (24 atoms): 295 to 308 s each on 16 vCPUs (AMD EPYC).", "LDA relaxation in VASP, 3 runs (12 to 24 atoms): 287 to 877 s each on 16 vCPUs (AMD EPYC).", "LDA forces on displaced atoms in VASP, 2 runs (24 atoms): 286 to 582 s each on 16 vCPUs (Intel Xeon).", "LDA permittivity and Born charges by perturbation theory in VASP (24 atoms): 648 s on 16 vCPUs (Intel Xeon).", "LDA relaxation under constant forces in VASP (24 atoms): 285 s on 16 vCPUs (AMD EPYC).", "LDA levels on a fine mesh in VASP (24 atoms): 265 s on 16 vCPUs (AMD EPYC).", "HSE06 single point in VASP, 2 runs (24 atoms): 667 to 688 s each on 32 vCPUs (AMD EPYC).", "dielectric-dependent hybrid single point in VASP (24 atoms): 643 s on 32 vCPUs (AMD EPYC)."]}